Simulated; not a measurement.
{"fragment": "CHCHC", "formula": "C3H2", "face": "Mo₃Si(110)", "about": "Part of a network of reactions for the thermal atomic layer deposition of Mo3Si on itself. The slab was cut from the crystal at rev-vdW-DF2's lattice (a = 4.891 Å), and is 6.7 Å thick, with its lowest 44% of atoms held and Si outermost. In rev-vdW-DF2 it had the lowest surface energy of 15 endings of 5 low-index faces that aren't polar, each in its smallest cell, at chemical potentials midway between those of the film's equilibria with its two neighbouring solids. In rev-vdW-DF2's tests of this slab with Cl, CO and an adatom, a finer k-mesh than the energies' moved an energy of adsorption by up to 0.008 eV (0.5%), a wider cell (where the site was the same) by 0.005 eV (0.3%), and more held layers by 0.05 eV (3.1%), where the percentages are of those energies' mean size.", "method": "Plane-wave PAW DFT. rev-vdW-DF2 made the structures and vibrations, from starts that learned potentials proposed, and r²SCAN+rVV10, optB88-vdW and RPBE are single points on those structures. optB88-vdW is close kin to rev-vdW-DF2, so their agreement shows little, and RPBE has no dispersion, so it binds large fragments too weakly. A star marks what is adsorbed. Each fragment is alone in its cell on a clean face, where a film that grows is crowded and rough. Energies are electronic, with no zero-point energy unless they say so. The slab is Mo48Si24, with its lowest 32 atoms held, in a cell of 1.35 nm² by 22.5 Å, with a dipole correction. Its k-mesh is 2×2 shifted for structures and 3×3 shifted for energies, which are extrapolated from a Gaussian smearing of 0.2 eV. Each energy had a search for lower electronic states. rev-vdW-DF2's also tested for a magnet, and the other methods have spin only where it found one. Free molecules and solids were relaxed in rev-vdW-DF2 too, in cells and meshes of their own, and each method has one cutoff for them and the slab. Atoms count as bonded within 1.22 times the sum of their covalent radii plus 0.1 Å, and hollows of different stacking aren't told apart. Wavenumbers are with the slab held still, so by the reduced mass the stretch of a bond to one of its atoms is too low, by up to about half where that atom is much the lighter.", "search": "The learned potential PET-MAD relaxed 112 starts, which were made by docking it at random sites. It then tried 64 changes to the lowest. Another learned potential relaxed 144 more starts. DFT relaxed 3 of the proposed structures.", "known_errors": ["Against 9 binding energies of H, O and small molecules on Ru, Rh and Ir, derived from measurements, the mean absolute error was 0.33 eV (29% of the mean size) in rev-vdW-DF2, 0.49 (43%) in r²SCAN+rVV10, 0.33 (29%) in optB88-vdW and 0.29 (25%) in RPBE. In rev-vdW-DF2, all of them were too strong. RPBE's error is mostly that of NH₃ and two alkanes, which it binds too weakly or not at all. In rev-vdW-DF2, 7 differences between them of over 0.2 eV (0.61 on average) were 25% off, and 100% had the right sign. So rev-vdW-DF2 missed our pass mark (0.2 eV and 25%, with differences under 50% off and 85% right in sign). Trends between faces are barely tested. No measured case had a halogen, a precursor or a large ligand, or was on Mo or a compound.", "A random 75 early fragments were searched again, about three times as hard and from another seed. In rev-vdW-DF2 that found a state over 0.1 eV lower (3% of a mean formation energy) in 6 of them, by at most 0.8 eV. The larger ones among them had had about 50 to 65 starts on PET-MAD, where later ones have 112."], "first_starts_that_became_something_else_on_PET-MAD": {"cyclo[CCHCH]*": 4, "CHCC* + H*": 1}, "formation_energy_eV": {"reaction": "3 CH4(g) → CHCHC* + 5 H2(g)", "rev-vdW-DF2": 3.16, "r²SCAN+rVV10": 3.63, "optB88-vdW": 3.19, "RPBE": 4.16, "range": "1.00 eV, 28% of their mean size (0.47 eV without RPBE)", "signs": "agree"}, "in_rev-vdW-DF2": {"bonded": "C to 2 Mo and 1 Si; C to 1 Mo; C to 1 Mo and 1 Si", "bonds_to_the_slab_Å": {"C1–Si(s)": [1.86], "C1–Mo(s)": [2.08, 2.34], "C2–Mo(s)": [2.37], "C4–Si(s)": [1.86], "C4–Mo(s)": [2.4]}, "own_bonds_Å": {"C1–C2": 1.42, "C2–H3": 1.1, "C2–C4": 1.41, "C4–H5": 1.09}, "bader_charge_e": -1.98, "bader_charges_e": {"C1": -1.17, "C2": -0.08, "H3": 0.06, "C4": -0.84, "H5": 0.05}, "work_function_eV": {"clean": 4.7, "with_it": 4.57}, "d_band_centre_of_the_bonded_atoms_when_clean_eV": -0.28, "largest_move_of_a_slab_atom_Å": 0.18, "wavenumbers_cm-1": "227 277 365 422 468 524 707 766 876 1038 1182 1257 1345 3026 3057", "poses_and_their_eV_above_it_on_the_structures_mesh": [["C to 2 Mo and 1 Si; C to 1 Mo; C to 1 Mo and 1 Si", 0.0], ["C to 3 Mo and 1 Si; C to 1 Mo; C to 1 Mo and 1 Si", 0.21], ["C to 2 Mo and 1 Si; C to 1 Mo; C to 1 Mo and 1 Si", 0.33]], "structure_Å": "C1 0.00 0.00 0.94; C2 0.38 1.11 1.74; H3 -0.28 1.51 2.53; C4 1.58 1.76 1.40; H5 1.88 2.68 1.91; Mo(s) 0.88 -1.14 -0.56; Mo(s) 0.10 1.85 -0.49; Si(s) -1.60 -0.37 0.06; Si(s) 2.63 1.01 0.06"}, "run_times": ["a search for a fragment's poses with the learned potential PET-MAD (77 atoms): 363 s on 16 vCPUs (Intel Xeon).", "relaxations with a learned potential, and not DFT (77 atoms): 22 s on one shared H100.", "rev-vdW-DF2 relaxation of a slab, 4 runs (72 to 77 atoms): 31 to 83 s each on 16 vCPUs (AMD EPYC).", "rev-vdW-DF2 single point on a slab, with a search for lower electronic states, 3 runs (72 to 77 atoms): 19 to 694 s each on 16 vCPUs (AMD EPYC).", "r²SCAN+rVV10 single point on a slab, with a search for lower electronic states, 2 runs (72 to 77 atoms): 95 to 165 s each on 16 vCPUs (AMD EPYC).", "optB88-vdW single point on a slab, with a search for lower electronic states, 2 runs (72 to 77 atoms): 30 to 56 s each on 16 vCPUs (AMD EPYC).", "RPBE single point on a slab, with a search for lower electronic states, 2 runs (72 to 77 atoms): 31 to 39 s each on 16 vCPUs (AMD EPYC).", "rev-vdW-DF2 force constants of an adsorbate by finite differences in the DFT code (77 atoms): 601 s on 16 vCPUs (Intel Xeon)."]}